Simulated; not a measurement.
{"formula": "Cs3Ce2DyS6", "space_group": "C2/m", "property": "effective masses", "method": {"name": "r²SCAN+rVV10 without spin–orbit coupling or phonons, as the bare bands' conductivity masses, averaged over each edge's carriers at 300 K", "program": "Our DFT code and BoltzTraP2 26.3.1", "known_error": "We have no test on magnets or on bands as narrow as its holes', whose masses depend strongly on the functional, and whose real carriers often hop as small polarons."}, "notes": ["A carrier's mass is the harmonic mean over directions.", "The distance to the next band is the least at one k-point, among the states within 0.1 eV of the edge.", "A density-of-states mass is that of one band with both spins which would hold as many carriers.", "Real 4f levels, which are left out, can lie within the gap, and then take the place of a band edge.", "The moments are held in their order, which a real crystal may have lost at 300 K. Another order, even of nearly the same energy, can halve or double a heavy mass.", "Values are capped at 50 mₑ. A heavier mass is only rough, and the interpolation's noise can make it far too light.", "Coordinates of k are in the reciprocal axes of the conventional cell.", "The remaining notes are on the crystal's structure and ground state.", "Dy is calculated as trivalent, with its 4f electrons held in the core, so their moment and levels are left out. Its PAW file is pslibrary's, regenerated with an added f projector that was set by agreement with VASP.", "r²SCAN leaves the 4f electron of trivalent Ce at the Fermi level, which can make an insulator a metal. A partly filled 4f shell has several states in r²SCAN, and a calculation can end in one that is up to 0.1 eV per atom above the lowest.", "Beside the open 4f shell of trivalent Ce, Eu or Yb, the gap in r²SCAN+rVV10 usually opens at the 4f levels, and was 4 to 8 times too narrow in our tests on five oxides.", "r²SCAN+rVV10 can choose the wrong magnetic order, or give one to a crystal that really has none."], "caution": "Some of these results are doubtful; see the notes after them.", "structure": {"cell": {"a": 7.257, "b": 12.569, "c": 8.378, "beta": 106.78}, "sites": [["Cs", "2a", 0, 0, 0], ["Cs", "4g", 0, 0.3321, 0], ["Ce", "4h", 0, 0.1666, 0.5], ["Dy", "2d", 0, 0.5, 0.5], ["S", "4i", 0.2392, 0, 0.6864], ["S", "8j", 0.2234, 0.3385, 0.6856]], "relaxed_in": "r²SCAN+rVV10", "starting_structure": "a calculated one from the Alexandria database"}, "values": {"electron_mass_mₑ": 0.63, "electron_masses_by_direction_mₑ": {"along b": 0.61, "at 7° from the normal to the bc plane": 0.62, "at 7° from c": 0.65}, "electron_density_of_states_mass_mₑ": 0.86, "effective_density_of_conduction_states_at_300_K_per_cm3": 2e+19, "conduction_bottom_at": "zone-boundary point k = (0, 1, 0)", "distance_to_the_next_conduction_band_of_its_spin_eV": 0.25, "distance_to_the_conduction_bottom_of_the_other_spin_eV": 0.09, "hole_mass_mₑ": "over 50", "hole_masses_by_direction_mₑ": {"along b": 40, "along a": 40, "normal to the ab plane": "over 50"}, "hole_density_of_states_mass_mₑ": 14, "effective_density_of_valence_states_at_300_K_per_cm3": 1.3e+21, "valence_top_at": "Γ", "distance_to_the_next_valence_band_of_its_spin_eV": 0.0, "distance_to_the_valence_top_of_the_other_spin_eV": 2.02}, "ground_state": {"method": "r²SCAN+rVV10", "program": "our DFT code", "energy_above_hull_meV_per_atom": 7, "magnetic_order_without_the_4f_moments_of_Dy": "ferromagnetic", "kind_of_order_is_decided_in_this_method": false}, "notes_on_the_results": {"notes": ["Holes, whose edge lies at Γ: 40.0 mₑ along b, 40.4 along a and 1700 normal to the ab plane, with a harmonic mean of 60. Their density-of-states mass, that of one band with both spins which would hold as many carriers as all their valleys do, is 13.7 mₑ. At the edge's own wavevector, the next band of its spin lies 0.09 eV lower. Among the states within 0.1 eV of the edge, that vertical distance falls to zero. The other spin's edge lies about 2.02 eV lower.", "The gap of these bands, 0.59 eV, is well under HSE06's, 2.79, so their edges may be other states than the real ones, or have other shapes.", "The conduction band may be cerium's 4f, which r²SCAN misplaces.", "The remaining notes are on the crystal's structure and ground state.", "The magnetic order is undecided, since the lowest states are too close to rank with confidence.", "The gap depends on the order: in r²SCAN+rVV10 and on the same k-points, another state, with opposed spins and no net moment, has a gap that is 0.06 eV wider."]}, "run_times": {"this_property": ["Our DFT code, r²SCAN+rVV10 single point with band energies, 6 runs (12 atoms, 144 k-points, spin-polarised): from 34 s (bands at 55 k-points) to 2.3 min (bands at 320 k-points) on 16 vCPUs, summing to 9.3 min.", "BoltzTraP2, band interpolation and Boltzmann transport (12 atoms, 10 bands, 534 irreducible k-points): 6 s on 4 vCPUs (AMD EPYC).", "Together these used 2.5 vCPU-hours."]}}